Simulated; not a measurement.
{"formula": "Ca2Zn2Si3", "space_group": "Cmcm", "property": "Bader charges", "method": {"name": "r²SCAN, with Bader's analysis of the density", "program": "our DFT code", "known_error": "In our tests on over 100 crystals, our DFT code's and VASP's mean charges of an element differed by 0.01 e in the median, and by about 0.3 e at most, in perchlorates, where our DFT code's match a calculation with all the electrons."}, "notes": ["A Bader charge is not an oxidation state: in a salt it's usually smaller, and in an alloy it also counts how the atoms share the space.", "Our own script averages the atoms' charges, and gives any maximum of the density on a bond between two like atoms of a non-metal or metalloid to those atoms.", "Electrons between the atoms, as in an electride, count as an atom's unless the density has a maximum there."], "values": {"mean_charges_e": {"Ca": 1.34, "Zn": 0.03, "Si": -0.91}, "mean_basin_volumes_Å3": {"Ca": 13.7, "Zn": 16.2, "Si": 24.5}}, "structure": {"cell": {"a": 4.451, "b": 18.003, "c": 6.662}, "sites": [["Ca", "4c", 0, 0.0501, 0.25], ["Ca", "4c", 0, 0.8451, 0.25], ["Zn", "8f", 0, 0.3131, 0.5583], ["Si", "4c", 0, 0.2241, 0.25], ["Si", "8f", 0, 0.4412, 0.0737]], "relaxed_in": "r²SCAN", "starting_structure": "a calculated one from the Alexandria database"}, "ground_state": {"method": "r²SCAN", "program": "our DFT code", "energy_above_hull_meV_per_atom": 56, "magnetic_order": "none"}, "run_times": {"this_property": ["Our DFT code, r²SCAN single point with Bader charges (14 atoms, 360 k-points): 12 s on 16 vCPUs (AMD EPYC)."]}}